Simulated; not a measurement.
{"formula": "Ag5Co2F12", "space_group": "C2/m", "property": "relaxed structure and formation energy", "method": {"name": "r²SCAN+U (U = 2.3 eV on Co)", "program": "dft", "known_error": "On oxides and halides with a U in our tests, it missed measured formation enthalpies by 0.03 eV per atom and volumes by 1% on average. Its competing phases and elements may have used any of our builds. Put on one zero, their energies agreed within 0.13 meV per atom in nine of ten, but about one magnetic run in fifty ended in another state."}, "notes": ["The hull is built from a list of measured and predicted phases of these elements, in the same method. Most of those were relaxed by a learned potential and then loosely by DFT, which in a few left the potential's cell as it was.", "The energies of the metals with a U, and of O₂, F₂ and Cl₂, each have a shift that is fitted to measured formation enthalpies.", "In our tests on fluorides of Cr and Co, the method favoured the metal's higher valence by about 0.2 eV per metal atom, which bears on the energy above the hull.", "A label such as Ag1 counts that element's sites, in the structure's order.", "The formation energy is relative to fcc Ag, Co's fitted energy and F₂'s fitted energy.", "Our list of phases has no other structure of this formula, so none was compared.", "Its gap is called direct or indirect in the zone of the magnetic cell, which is twice as large as the crystal's primitive cell and folds its bands.", "r²SCAN+U can choose the wrong magnetic order, or give one to a crystal that really has none."], "caution": "Some of these results are doubtful; see the notes after them.", "structure": {"cell": {"a": 12.495, "b": 6.1, "c": 7.482, "beta": 108.69}, "sites": [["Ag", "2a", 0, 0, 0], ["Ag", "4i", 0.2948, 0, 0.106], ["Ag", "4i", 0.3007, 0, 0.6908], ["Co", "4h", 0, 0.2487, 0.5], ["F", "4i", -0.0063, 0, 0.3292], ["F", "4i", 0.5037, 0, 0.6759], ["F", "8j", 0.1345, 0.2344, 0.0663], ["F", "8j", 0.1549, 0.2637, 0.5726]], "relaxed_in": "r²SCAN+U (U = 2.3 eV on Co)", "before_relaxation": {"source": "a calculated one from the Alexandria database", "space_group": "C2/m", "cell": {"a": 12.61, "b": 6.178, "c": 7.723, "beta": 108.31}, "sites": [["Ag", "2a", 0, 0, 0], ["Ag", "4i", 0.2991, 0, 0.1098], ["Ag", "4i", 0.3014, 0, 0.6936], ["Co", "4h", 0, 0.2471, 0.5], ["F", "4i", 0.0012, 0, 0.3352], ["F", "4i", 0.498, 0, 0.6694], ["F", "8j", 0.1352, 0.2351, 0.0631], ["F", "8j", 0.1552, 0.2621, 0.5834]]}}, "values": {"formation_energy_eV_per_atom": -1.618, "energy_above_hull_meV_per_atom": 21, "band_gap_eV": 0.17, "gap_is_direct": false, "least_direct_gap_eV": 0.21, "density_g_per_cm3": 5.44, "volume_Å3_per_atom": 14.22, "magnetic_order": "antiferromagnetic", "kind_of_order_is_decided_in_this_method": true, "net_moment_μB_per_formula_unit": 0.0, "dimensions_of_bonding": 3, "is_polar": false, "nearest_neighbours_Å": {"Co–F": 1.84, "Ag–F": 2.14}, "neighbours": {"Ag1": "6 F (4 at 2.14 and 2 at 2.49 Å) [AgF₆ octahedron, uneven bonds, angles 84 to 96°]", "Ag2": "7 F at 2.40 to 2.70 Å and 1 Ag at 3.13 Å", "Ag3": "7 F at 2.37 to 2.64 Å and 1 Ag at 3.13 Å", "Co": "6 F (2 at 1.84, 2 at 1.97 and 2 at 2.01 Å) [CoF₆ octahedron, angles 79 to 100°]", "F1": "2 Co at 1.97 Å (101° apart) and 1 Ag at 2.49 Å", "F2": "2 Co at 2.01 Å (99° apart) and 2 Ag at 2.52 and 2.57 Å", "F3": "4 Ag at 2.14 to 2.41 Å", "F4": "1 Co at 1.84 Å and 3 Ag (1 at 2.38, 1 at 2.64 and 1 at 2.70 Å)"}, "shortest_distances_of_other_pairs_Å": {"Co–Co": 3.03, "Ag–Co": 3.57}, "lowest_mixture_of_other_formulas": [{"formula": "Ag2Co2F7", "space_group": "I4_1/amd", "share_of_atoms": 0.386, "formation_energy_eV_per_atom": -1.881, "structure_is_by_analogy": true}, {"formula": "Ag3CoF6", "space_group": "P2_1/c", "share_of_atoms": 0.351, "formation_energy_eV_per_atom": -1.594, "structure_is_from": "Alexandria"}, {"formula": "AgF2", "space_group": "Pbca", "share_of_atoms": 0.263, "formation_energy_eV_per_atom": -1.342, "structure_is_from": "the Materials Project"}], "energy_above_that_mixture_meV_per_atom": 21}, "notes_on_the_results": {"notes": ["DFT reaches this structure both by itself and after a learned potential has taken the relaxation's first steps. Its relaxation looked for no distortion of lower symmetry, except any that an order of spins or orbitals brings. A separate calculation of its harmonic phonons, in the same method, gave an imaginary mode. That may mean that the crystal would distort at 0 K, but in a metal or a magnet it can also be only an error of that calculation. These values are for the structure as given.", "Through its 6 F, Ag1 shares edges with 2 Ag, and corners with 8 Ag (Ag–F–Ag 133 to 136°) and 4 Co. Through its 7 F, Ag2 shares edges with 7 Ag and 2 Co, and corners with 3 Ag. Through its 7 F, Ag3 shares edges with 6 Ag and 2 Co, and corners with 3 Ag and 2 Co. Through its 6 F, Co shares edges with 4 Ag and 2 Co, and corners with 4 Ag.", "Occupations of the d shells' natural orbitals, out of 1 for each spin, with U = 2.3 eV on Co: Co, majority 1.00 × 4, 0.99 and minority 1.00, 0.30, 0.23, 0.16, 0.12.", "The electrons with a U may settle in several states, and this is the lowest that a search found in this cell.", "The crystal has moments on Ag, which has no U, and in our tests on such compounds so narrow a gap in r²SCAN+U was typically a seventh of HSE06's."]}, "run_times": {"relaxation_and_ground_state": ["The learned potential PET-OMat, first guess at the structure, which DFT may not use (19 atoms): 10 s on 4 vCPUs (Intel Xeon).", "r²SCAN+U single point, 5 runs (19 atoms, 36 k-points, spin-polarised): 19 to 28 s each on 4 vCPUs (AMD EPYC), summing to 2.0 min.", "r²SCAN+U single point, 24 runs: from 12 s (19 atoms, 120 k-points, light settings) to 70 s (38 atoms, 60 k-points, spin-polarised, light settings) on 16 vCPUs, summing to 11 min.", "r²SCAN+U search for the lowest filling of the orbitals, 3 runs (spin-polarised, light settings): from 61 s (38 atoms, 9 k-points) to 4.3 min (19 atoms, 12 k-points) on 4 vCPUs (AMD EPYC), summing to 8.2 min.", "r²SCAN+U relaxation, 5 runs (19 atoms): from 15 s (60 k-points, spin-polarised, 2 steps) to 57 s (144 k-points, spin-polarised, 9 steps) on 16 vCPUs (AMD EPYC), summing to 2.6 min.", "r²SCAN+U single point with band energies, 2 runs (38 atoms, 168 k-points, spin-polarised): 89 s (bands at 21 k-points) and 2.1 min (bands at 97 k-points) on 16 vCPUs (AMD EPYC).", "Together these used 5.3 vCPU-hours."]}}